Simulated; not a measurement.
{"material": "amorphous Ga₀.₈Ba₀.₂O₁.₄ on InAs", "family": "amorphous insulators on silicon, germanium and other cubic channels", "design": {"channel": "InAs", "host": "Ga", "guest": "Ba", "share": 0.2, "nitrogen": 0}, "what": "one periodic stack of amorphous Ga₀.₈Ba₀.₂O₁.₄ and InAs(001), with two interfaces", "formula": "Ba14Ga56In48As40O110", "method": "A stack is periodic, with two abrupt interfaces on InAs(001), and has no native oxide, interlayer, hydrogen or fixed charge. Both of the channel's faces end in In. The insulator has just enough extra anions to take the electrons of the faces' cut bonds. The insulator was melted and quenched between the faces by the learned potential PET-MAD, with every mass set to 25 u, under restraints that keep the channel whole, its back bonds free of anions, the anions apart and the film unpolarised. Then r²SCAN relaxed it for up to about eight steps at one k-point, with the channel's inner planes held, and lined up the two sides by the potentials at their atoms. The insulator's edges are medians over 6 cells of the glass alone, which PET-MAD quenched and r²SCAN relaxed. They are from PBE0 with 1/ε∞ of exact exchange, in one snapshot of PET-MAD's zero-point and 300 K vibrations. The channel's edges are HSE06's at r²SCAN's lattice, with the valence edge raised as spin–orbit coupling raises r²SCAN's. The code is our DFT code, but for the channel's lattice and spin–orbit shift and the glass's ε∞, which are VASP's.", "check_against_measurements": {"summary": "This method failed its check, against internal photoemission from one group on 12 channels and photoemission from seven groups on silicon. Between channels, a change in the insulator's conduction edge over the channel's valence edge was 0.68 eV off (root mean square), where 0.5 was allowed and predicting no change gives 0.70. A change of insulator was 0.69 eV off for electrons, against 0.64, and 0.87 for holes, against 0.92. Without silica, both were about twice as far off as predicting no change. Against internal photoemission, the conduction edges of insulators other than silica lay 0.5 eV too low on silicon, on average, and 0.5 eV too high on germanium. Barriers for holes were 0.7 eV too high on average, and Al₂O₃'s and HfO₂'s on silicon 0.9 to 2.3 eV too high. Nine of the alloy channels weren't compared, SiGe among them. The channel's gap, which the barrier for electrons subtracts, is unchecked, as are the density, the permittivity and the bonds.", "properties": {}}, "caveats": ["The potential feels no long-range field, and it sets where the ions near the interface end up, and so the interface's dipole. Melting eight pairs again in r²SCAN moved their mean barriers by up to 0.7 eV, and the standard errors leave that out.", "A stack has a gap if r²SCAN gives it over 0.3 eV at its one k-point. The others are averaged in, and the mean is unsound if they are the majority.", "By our own rule, a cell is partly crystallised if its cations' strongest Bragg peak is over half a perfect crystal's. Glassy ones have 0.15 to 0.4 of it, and some lie between.", "The hybrid's gaps of these glasses can miss those of real films by about 2 eV either way. Silica's is 9.9 eV against a measured 8.9 (Afanas'ev and Stesmans, 2000)."], "this_stack": {"electron_barrier_ev": 1.613, "hole_barrier_ev": 3.433, "r2scan_gap_at_one_k_point_ev": 1.078}, "mean_of_all_stacks": {"electron_barrier_ev": 1.84, "hole_barrier_ev": 3.207, "percent_with_a_gap": 100.0}, "partly_crystallised": false, "strongest_bragg_peak_of_the_cations": 0.135, "mean_atom_of_the_channel_faces": {"bonds_to_insulator_anions": 2.25, "bonds_to_insulator_cations": 0.312, "bonds_along_the_face": 0.0, "share_with_under_four_bonds": 0.0}, "largest_force_left_ev_angstrom": 0.044, "quench_ps": 14.1, "structure_from_learned_potential": {"lattice_angstrom": [[12.219, 0.0, 0.0], [0.0, 12.219, 0.0], [0.0, 0.0, 35.978]], "sites_fractional": [["In", 0.0044, 0.0308, 0.4328], ["In", 0.274, 0.2536, 0.4269], ["In", 0.0182, 0.5143, 0.4249], ["In", 0.2237, 0.7397, 0.416], ["In", 0.5065, 0.0115, 0.4268], ["In", 0.7208, 0.2449, 0.4272], ["In", 0.5328, 0.5242, 0.4237], ["In", 0.7845, 0.7627, 0.4259], ["As", 0.1364, 0.3783, 0.3846], ["As", 0.3782, 0.121, 0.382], ["As", 0.1108, 0.8907, 0.3825], ["As", 0.3831, 0.6323, 0.3829], ["As", 0.6295, 0.3833, 0.3811], ["As", 0.8732, 0.1397, 0.3866], ["As", 0.6328, 0.8759, 0.3866], ["As", 0.8902, 0.6312, 0.3808], ["In", 0.0042, 0.2561, 0.3426], ["In", 0.2494, 0.9993, 0.3399], ["In", 0.0045, 0.7575, 0.3378], ["In", 0.2547, 0.5032, 0.3408], ["In", 0.5011, 0.2518, 0.3401], ["In", 0.7533, 0.0056, 0.343], ["In", 0.508, 0.758, 0.3407], ["In", 0.7589, 0.5067, 0.3396], ["As", 0.125, 0.125, 0.2972], ["As", 0.375, 0.375, 0.2972], ["As", 0.125, 0.625, 0.2972], ["As", 0.375, 0.875, 0.2972], ["As", 0.625, 0.125, 0.2972], ["As", 0.875, 0.375, 0.2972], ["As", 0.625, 0.625, 0.2972], ["As", 0.875, 0.875, 0.2972], ["In", 0.0, 0.0, 0.2547], ["In", 0.25, 0.25, 0.2547], ["In", 0.0, 0.5, 0.2547], ["In", 0.25, 0.75, 0.2547], ["In", 0.5, 0.0, 0.2547], ["In", 0.75, 0.25, 0.2547], ["In", 0.5, 0.5, 0.2547], ["In", 0.75, 0.75, 0.2547], ["As", 0.125, 0.375, 0.2123], ["As", 0.375, 0.125, 0.2123], ["As", 0.125, 0.875, 0.2123], ["As", 0.375, 0.625, 0.2123], ["As", 0.625, 0.375, 0.2123], ["As", 0.875, 0.125, 0.2123], ["As", 0.625, 0.875, 0.2123], ["As", 0.875, 0.625, 0.2123], ["In", 0.0, 0.25, 0.1698], ["In", 0.25, 0.0, 0.1698], ["In", 0.0, 0.75, 0.1698], ["In", 0.25, 0.5, 0.1698], ["In", 0.5, 0.25, 0.1698], ["In", 0.75, 0.0, 0.1698], ["In", 0.5, 0.75, 0.1698], ["In", 0.75, 0.5, 0.1698], ["As", 0.125, 0.125, 0.1274], ["As", 0.375, 0.375, 0.1274], ["As", 0.125, 0.625, 0.1274], ["As", 0.375, 0.875, 0.1274], ["As", 0.625, 0.125, 0.1274], ["As", 0.875, 0.375, 0.1274], ["As", 0.625, 0.625, 0.1274], ["As", 0.875, 0.875, 0.1274], ["In", 0.9971, 0.0046, 0.0848], ["In", 0.2538, 0.2449, 0.0874], ["In", 0.9953, 0.503, 0.0883], ["In", 0.2435, 0.7604, 0.0841], ["In", 0.5047, 0.9978, 0.0825], ["In", 0.7483, 0.2472, 0.0836], ["In", 0.5022, 0.5006, 0.0871], ["In", 0.7489, 0.7538, 0.0836], ["As", 0.1329, 0.3853, 0.0508], ["As", 0.3612, 0.1193, 0.041], ["As", 0.1054, 0.8705, 0.0407], ["As", 0.3909, 0.6412, 0.0473], ["As", 0.6112, 0.3697, 0.0434], ["As", 0.8858, 0.137, 0.0386], ["As", 0.6448, 0.8889, 0.037], ["As", 0.8701, 0.6128, 0.0447], ["In", 0.0357, 0.265, 0.0018], ["In", 0.212, 0.0127, 0.0002], ["In", 0.9945, 0.7176, 0.9978], ["In", 0.2499, 0.5247, 0.0122], ["In", 0.4458, 0.2861, 0.0042], ["In", 0.8294, 0.9689, 0.9941], ["In", 0.5366, 0.7281, 0.0026], ["In", 0.7384, 0.4935, 0.0032], ["O", 0.6007, 0.3618, 0.6932], ["O", 0.7874, 0.9255, 0.5273], ["O", 0.5959, 0.2279, 0.8168], ["O", 0.5362, 0.18, 0.7394], ["O", 0.6584, 0.0913, 0.6753], ["Ga", 0.1654, 0.5941, 0.705], ["O", 0.6378, 0.6079, 0.9811], ["O", 0.1957, 0.3572, 0.8059], ["Ga", 0.2253, 0.3932, 0.9402], ["O", 0.8549, 0.2397, 0.7983], ["O", 0.0709, 0.9277, 0.6578], ["O", 0.9179, 0.4965, 0.4686], ["O", 0.6284, 0.8768, 0.595], ["O", 0.2929, 0.4584, 0.513], ["O", 0.5459, 0.7447, 0.7947], ["O", 0.833, 0.4376, 0.9589], ["Ga", 0.2608, 0.9691, 0.8225], ["O", 0.2999, 0.302, 0.5689], ["Ga", 0.1792, 0.3802, 0.5471], ["O", 0.9325, 0.1281, 0.6515], ["O", 0.8131, 0.2112, 0.7048], ["Ga", 0.5106, 0.1365, 0.8452], ["Ba", 0.8849, 0.6407, 0.77], ["O", 0.9332, 0.8406, 0.7793], ["Ga", 0.4699, 0.8541, 0.5973], ["Ga", 0.7845, 0.4098, 0.9048], ["O", 0.4652, 0.5271, 0.6639], ["O", 0.4771, 0.3699, 0.9061], ["O", 0.0319, 0.8418, 0.5208], ["Ba", 0.5393, 0.9211, 0.7528], ["O", 0.8275, 0.953, 0.6335], ["O", 0.2826, 0.1936, 0.4877], ["Ga", 0.4438, 0.5906, 0.6155], ["Ba", 0.4577, 0.5878, 0.9053], ["O", 0.4656, 0.9676, 0.4813], ["Ga", 0.436, 0.6248, 0.704], ["O", 0.2399, 0.2923, 0.9036], ["Ga", 0.0481, 0.9334, 0.7866], ["O", 0.0803, 0.3857, 0.9598], ["Ga", 0.6777, 0.7127, 0.7045], ["O", 0.4908, 0.16, 0.8953], ["Ga", 0.42, 0.4156, 0.4874], ["O", 0.1035, 0.9981, 0.9037], ["Ba", 0.5319, 0.1198, 0.6136], ["O", 0.2953, 0.6735, 0.7055], ["Ga", 0.4502, 0.8759, 0.8465], ["O", 0.3866, 0.9161, 0.8024], ["O", 0.5423, 0.206, 0.9674], ["Ga", 0.8454, 0.092, 0.8068], ["O", 0.6544, 0.3774, 0.7692], ["Ga", 0.2802, 0.4589, 0.7793], ["Ga", 0.4157, 0.4058, 0.5721], ["O", 0.6858, 0.3053, 0.565], ["O", 0.0326, 0.0611, 0.4954], ["O", 0.7469, 0.6392, 0.8282], ["Ga", 0.8084, 0.1325, 0.9093], ["O", 0.1654, 0.7745, 0.9096], ["O", 0.5572, 0.9945, 0.843], ["Ga", 0.0281, 0.0956, 0.9318], ["O", 0.6538, 0.6456, 0.4439], ["O", 0.027, 0.6216, 0.7201], ["Ga", 0.1917, 0.341, 0.7049], ["O", 0.4698, 0.3311, 0.5273], ["O", 0.1029, 0.259, 0.5314], ["Ga", 0.7008, 0.825, 0.5504], ["O", 0.287, 0.3712, 0.6652], ["Ba", 0.643, 0.1037, 0.511], ["O", 0.8743, 0.8182, 0.9744], ["O", 0.3319, 0.5855, 0.796], ["O", 0.7897, 0.7405, 0.5834], ["O", 0.325, 0.9409, 0.8717], ["Ga", 0.9493, 0.4912, 0.5171], ["O", 0.3948, 0.368, 0.4409], ["O", 0.1383, 0.5645, 0.6539], ["O", 0.5321, 0.5335, 0.8345], ["O", 0.2624, 0.2278, 0.7315], ["O", 0.7297, 0.7948, 0.7436], ["Ga", 0.0713, 0.9851, 0.5368], ["O", 0.4192, 0.7321, 0.6222], ["O", 0.891, 0.363, 0.534], ["Ga", 0.8209, 0.9073, 0.7533], ["O", 0.5062, 0.3463, 0.6135], ["O", 0.229, 0.0985, 0.7928], ["O", 0.5024, 0.544, 0.7438], ["O", 0.1261, 0.9396, 0.7416], ["O", 0.2608, 0.8336, 0.4616], ["Ga", 0.9745, 0.9937, 0.6257], ["O", 0.5033, 0.5354, 0.4801], ["Ga", 0.9707, 0.4755, 0.9399], ["Ba", 0.9063, 0.5447, 0.6668], ["O", 0.3721, 0.2019, 0.8396], ["Ga", 0.6931, 0.979, 0.8673], ["Ga", 0.6531, 0.2196, 0.7027], ["O", 0.0466, 0.3404, 0.6892], ["O", 0.1072, 0.1318, 0.9746], ["O", 0.2221, 0.9485, 0.5304], ["O", 0.2927, 0.955, 0.9547], ["Ga", 0.226, 0.9122, 0.9119], ["Ga", 0.1546, 0.653, 0.938], ["Ga", 0.2121, 0.4523, 0.6299], ["Ga", 0.8049, 0.0619, 0.6744], ["O", 0.0652, 0.1219, 0.7162], ["O", 0.1148, 0.1743, 0.4394], ["O", 0.63, 0.1119, 0.4439], ["O", 0.7337, 0.5711, 0.7179], ["Ba", 0.1108, 0.6495, 0.5803], ["O", 0.1399, 0.8847, 0.823], ["O", 0.5223, 0.7827, 0.95], ["Ga", 0.0288, 0.9767, 0.7034], ["O", 0.8265, 0.7209, 0.4832], ["Ga", 0.5758, 0.2637, 0.9227], ["Ga", 0.454, 0.3696, 0.6622], ["O", 0.6893, 0.0261, 0.9158], ["O", 0.9872, 0.05, 0.8105], ["Ga", 0.7473, 0.8246, 0.6249], ["O", 0.2473, 0.5387, 0.9277], ["Ga", 0.2857, 0.2407, 0.7983], ["O", 0.4192, 0.9601, 0.6277], ["Ba", 0.0194, 0.2951, 0.8474], ["Ba", 0.4506, 0.7413, 0.4879], ["Ba", 0.9802, 0.8655, 0.8701], ["O", 0.5246, 0.5234, 0.5776], ["Ga", 0.3764, 0.2718, 0.887], ["O", 0.9512, 0.1951, 0.9041], ["O", 0.0994, 0.4986, 0.5245], ["Ba", 0.4999, 0.9927, 0.9477], ["O", 0.6264, 0.7273, 0.5238], ["O", 0.7941, 0.0872, 0.8565], ["Ga", 0.2015, 0.5677, 0.4947], ["O", 0.9314, 0.5844, 0.5582], ["O", 0.5343, 0.7738, 0.8692], ["Ga", 0.1276, 0.1807, 0.4898], ["O", 0.7476, 0.5019, 0.6107], ["Ga", 0.3775, 0.9748, 0.5235], ["O", 0.7557, 0.3982, 0.8469], ["O", 0.4309, 0.099, 0.5465], ["O", 0.7292, 0.5245, 0.5272], ["O", 0.8966, 0.9016, 0.4492], ["Ga", 0.8886, 0.8527, 0.4971], ["Ba", 0.2943, 0.865, 0.6702], ["Ga", 0.6287, 0.471, 0.7281], ["O", 0.1631, 0.6591, 0.9903], ["Ga", 0.9643, 0.2182, 0.6948], ["O", 0.211, 0.4666, 0.7331], ["O", 0.8791, 0.9734, 0.7104], ["Ga", 0.6487, 0.7519, 0.8327], ["O", 0.4485, 0.2193, 0.6705], ["Ga", 0.7467, 0.3684, 0.522], ["Ga", 0.7013, 0.6333, 0.4922], ["O", 0.321, 0.3889, 0.9818], ["O", 0.6855, 0.5272, 0.9007], ["O", 0.2305, 0.6917, 0.5229], ["O", 0.337, 0.0297, 0.72], ["O", 0.7608, 0.7319, 0.6631], ["O", 0.7475, 0.011, 0.7794], ["O", 0.4329, 0.8568, 0.5486], ["Ga", 0.7893, 0.5903, 0.5715], ["Ga", 0.674, 0.5238, 0.8487], ["O", 0.0015, 0.6233, 0.9433], ["O", 0.9302, 0.4363, 0.8931], ["O", 0.8874, 0.0442, 0.9461], ["O", 0.1523, 0.6089, 0.449], ["O", 0.321, 0.5106, 0.5987], ["Ba", 0.9615, 0.2545, 0.5844], ["Ga", 0.479, 0.607, 0.7934], ["Ga", 0.3612, 0.2202, 0.5298], ["Ga", 0.3981, 0.1644, 0.7126], ["Ga", 0.2023, 0.0802, 0.7407], ["Ba", 0.7226, 0.7276, 0.929], ["O", 0.0213, 0.0355, 0.5807], ["O", 0.7084, 0.289, 0.4825], ["O", 0.3917, 0.3395, 0.7775], ["O", 0.5303, 0.7427, 0.7034], ["Ga", 0.7301, 0.3059, 0.8094], ["O", 0.1136, 0.4102, 0.5945], ["Ga", 0.5296, 0.2912, 0.775], ["O", 0.749, 0.8456, 0.8563], ["Ga", 0.1814, 0.8209, 0.5029], ["Ga", 0.6332, 0.419, 0.593], ["O", 0.7242, 0.2683, 0.9134]]}, "structure_after_r2scan": {"lattice_angstrom": [[12.219, 0.0, 0.0], [0.0, 12.219, 0.0], [0.0, 0.0, 35.978]], "sites_fractional": [["In", 0.0004, 0.0169, 0.4311], ["In", 0.2703, 0.2435, 0.4252], ["In", 0.0114, 0.5049, 0.4233], ["In", 0.2199, 0.7299, 0.4146], ["In", 0.5012, 0.0009, 0.4248], ["In", 0.7178, 0.2335, 0.4257], ["In", 0.5288, 0.5131, 0.4217], ["In", 0.779, 0.7521, 0.4245], ["As", 0.1338, 0.3713, 0.3841], ["As", 0.3764, 0.1146, 0.3804], ["As", 0.1102, 0.8836, 0.3819], ["As", 0.3811, 0.626, 0.3821], ["As", 0.6299, 0.3752, 0.3799], ["As", 0.8719, 0.1319, 0.3858], ["As", 0.6306, 0.8686, 0.3854], ["As", 0.8875, 0.6251, 0.3796], ["In", 0.001, 0.2517, 0.3422], ["In", 0.2459, 0.9953, 0.3394], ["In", 0.0013, 0.7537, 0.3375], ["In", 0.2507, 0.4989, 0.3407], ["In", 0.4985, 0.2487, 0.34], ["In", 0.7502, 0.0017, 0.3427], ["In", 0.5044, 0.7541, 0.3403], ["In", 0.7553, 0.503, 0.3392], ["As", 0.125, 0.125, 0.2972], ["As", 0.375, 0.375, 0.2972], ["As", 0.125, 0.625, 0.2972], ["As", 0.375, 0.875, 0.2972], ["As", 0.625, 0.125, 0.2972], ["As", 0.875, 0.375, 0.2972], ["As", 0.625, 0.625, 0.2972], ["As", 0.875, 0.875, 0.2972], ["In", 0.0, 0.0, 0.2547], ["In", 0.25, 0.25, 0.2547], ["In", 0.0, 0.5, 0.2547], ["In", 0.25, 0.75, 0.2547], ["In", 0.5, 0.0, 0.2547], ["In", 0.75, 0.25, 0.2547], ["In", 0.5, 0.5, 0.2547], ["In", 0.75, 0.75, 0.2547], ["As", 0.125, 0.375, 0.2123], ["As", 0.375, 0.125, 0.2123], ["As", 0.125, 0.875, 0.2123], ["As", 0.375, 0.625, 0.2123], ["As", 0.625, 0.375, 0.2123], ["As", 0.875, 0.125, 0.2123], ["As", 0.625, 0.875, 0.2123], ["As", 0.875, 0.625, 0.2123], ["In", 0.0, 0.25, 0.1698], ["In", 0.25, 0.0, 0.1698], ["In", 0.0, 0.75, 0.1698], ["In", 0.25, 0.5, 0.1698], ["In", 0.5, 0.25, 0.1698], ["In", 0.75, 0.0, 0.1698], ["In", 0.5, 0.75, 0.1698], ["In", 0.75, 0.5, 0.1698], ["As", 0.125, 0.125, 0.1274], ["As", 0.375, 0.375, 0.1274], ["As", 0.125, 0.625, 0.1274], ["As", 0.375, 0.875, 0.1274], ["As", 0.625, 0.125, 0.1274], ["As", 0.875, 0.375, 0.1274], ["As", 0.625, 0.625, 0.1274], ["As", 0.875, 0.875, 0.1274], ["In", 0.9967, 0.0042, 0.0835], ["In", 0.2532, 0.2451, 0.0873], ["In", 0.9953, 0.5025, 0.0876], ["In", 0.2432, 0.76, 0.0837], ["In", 0.5051, 0.9973, 0.0821], ["In", 0.7488, 0.2456, 0.0832], ["In", 0.5009, 0.5017, 0.0864], ["In", 0.7499, 0.7521, 0.0834], ["As", 0.1311, 0.3823, 0.0494], ["As", 0.3588, 0.1186, 0.04], ["As", 0.1028, 0.8667, 0.0391], ["As", 0.3891, 0.6412, 0.0454], ["As", 0.607, 0.3655, 0.0433], ["As", 0.8804, 0.1324, 0.0356], ["As", 0.6451, 0.8857, 0.0357], ["As", 0.8672, 0.6095, 0.043], ["In", 0.0311, 0.2616, 0.001], ["In", 0.2089, 0.0121, 0.9993], ["In", 0.9923, 0.7125, 0.9955], ["In", 0.2481, 0.5212, 0.0113], ["In", 0.4415, 0.2864, 0.0028], ["In", 0.8255, 0.9605, 0.9905], ["In", 0.5377, 0.723, 0.0001], ["In", 0.7331, 0.4871, 0.0024], ["O", 0.5922, 0.3351, 0.6901], ["O", 0.7818, 0.9095, 0.5257], ["O", 0.5852, 0.2021, 0.816], ["O", 0.5264, 0.1538, 0.7369], ["O", 0.6491, 0.0678, 0.6725], ["Ga", 0.1557, 0.5678, 0.7034], ["O", 0.6281, 0.5945, 0.9779], ["O", 0.1831, 0.3313, 0.8034], ["Ga", 0.2173, 0.3893, 0.938], ["O", 0.8432, 0.2114, 0.7966], ["O", 0.0603, 0.9034, 0.6557], ["O", 0.9092, 0.4809, 0.4662], ["O", 0.62, 0.8563, 0.5929], ["O", 0.2873, 0.444, 0.5095], ["O", 0.5408, 0.7133, 0.7908], ["O", 0.8263, 0.4307, 0.957], ["Ga", 0.2517, 0.9442, 0.8209], ["O", 0.294, 0.2852, 0.5656], ["Ga", 0.1744, 0.3643, 0.5436], ["O", 0.9226, 0.1056, 0.6487], ["O", 0.8033, 0.1865, 0.7023], ["Ga", 0.5005, 0.1162, 0.847], ["Ba", 0.8699, 0.6149, 0.7692], ["O", 0.9253, 0.8123, 0.7739], ["Ga", 0.4618, 0.8337, 0.5952], ["Ga", 0.7796, 0.3947, 0.9047], ["O", 0.4549, 0.5018, 0.6619], ["O", 0.472, 0.3549, 0.9036], ["O", 0.0268, 0.8273, 0.5186], ["Ba", 0.5268, 0.8914, 0.7513], ["O", 0.8187, 0.9298, 0.6308], ["O", 0.2796, 0.1786, 0.4848], ["Ga", 0.4369, 0.5693, 0.6143], ["Ba", 0.4549, 0.5695, 0.9073], ["O", 0.4609, 0.9531, 0.479], ["Ga", 0.4255, 0.5973, 0.7027], ["O", 0.2326, 0.2827, 0.9032], ["Ga", 0.039, 0.9027, 0.7848], ["O", 0.0734, 0.3805, 0.9578], ["Ga", 0.6671, 0.6855, 0.7023], ["O", 0.4832, 0.1441, 0.8967], ["Ga", 0.4173, 0.4033, 0.4854], ["O", 0.1054, 0.0012, 0.9005], ["Ba", 0.523, 0.0971, 0.6115], ["O", 0.2853, 0.6473, 0.703], ["Ga", 0.4391, 0.8583, 0.8481], ["O", 0.3801, 0.8917, 0.8024], ["O", 0.5423, 0.2046, 0.9676], ["Ga", 0.8346, 0.0642, 0.8057], ["O", 0.6443, 0.3454, 0.7659], ["Ga", 0.2714, 0.4289, 0.7762], ["Ga", 0.4103, 0.3871, 0.5702], ["O", 0.678, 0.2861, 0.5629], ["O", 0.0299, 0.0455, 0.4929], ["O", 0.735, 0.6176, 0.8267], ["Ga", 0.8045, 0.117, 0.9075], ["O", 0.1515, 0.7752, 0.9104], ["O", 0.5471, 0.9744, 0.8458], ["Ga", 0.0273, 0.0942, 0.9298], ["O", 0.6508, 0.6335, 0.4413], ["O", 0.0169, 0.5941, 0.7184], ["Ga", 0.1827, 0.3141, 0.7004], ["O", 0.4652, 0.3164, 0.5248], ["O", 0.0983, 0.2427, 0.5284], ["Ga", 0.6958, 0.8075, 0.5486], ["O", 0.278, 0.346, 0.6609], ["Ba", 0.6372, 0.0873, 0.5085], ["O", 0.8707, 0.8093, 0.9711], ["O", 0.3225, 0.5566, 0.7921], ["O", 0.7828, 0.7206, 0.5814], ["O", 0.3147, 0.925, 0.8703], ["Ga", 0.9422, 0.4722, 0.5146], ["O", 0.3933, 0.3566, 0.4385], ["O", 0.1298, 0.5423, 0.6517], ["O", 0.5238, 0.5009, 0.8313], ["O", 0.2506, 0.1994, 0.7256], ["O", 0.7194, 0.7704, 0.7403], ["Ga", 0.0664, 0.9707, 0.5349], ["O", 0.4109, 0.7109, 0.6193], ["O", 0.8853, 0.3438, 0.5321], ["Ga", 0.8104, 0.8823, 0.7508], ["O", 0.4989, 0.324, 0.6112], ["O", 0.223, 0.074, 0.7906], ["O", 0.4919, 0.5138, 0.7414], ["O", 0.1173, 0.9147, 0.7397], ["O", 0.2557, 0.8211, 0.4606], ["Ga", 0.9657, 0.9727, 0.6235], ["O", 0.5022, 0.5223, 0.4783], ["Ga", 0.9642, 0.4696, 0.9379], ["Ba", 0.8979, 0.5228, 0.6649], ["O", 0.362, 0.1811, 0.8409], ["Ga", 0.6836, 0.9572, 0.8694], ["Ga", 0.6439, 0.1937, 0.7012], ["O", 0.0375, 0.3135, 0.6846], ["O", 0.1039, 0.1301, 0.9727], ["O", 0.2172, 0.9352, 0.5284], ["O", 0.2908, 0.9531, 0.9538], ["Ga", 0.2207, 0.909, 0.912], ["Ga", 0.1461, 0.6456, 0.9347], ["Ga", 0.2052, 0.4329, 0.6271], ["Ga", 0.7954, 0.0379, 0.6718], ["O", 0.0538, 0.0952, 0.714], ["O", 0.1112, 0.1613, 0.4365], ["O", 0.6262, 0.1001, 0.441], ["O", 0.7232, 0.544, 0.7156], ["Ba", 0.104, 0.6295, 0.5783], ["O", 0.1311, 0.8596, 0.8216], ["O", 0.5272, 0.7782, 0.947], ["Ga", 0.0181, 0.9496, 0.7018], ["O", 0.8225, 0.7058, 0.4814], ["Ga", 0.5714, 0.2522, 0.9215], ["Ga", 0.4446, 0.344, 0.6597], ["O", 0.6847, 0.0127, 0.9169], ["O", 0.9751, 0.0179, 0.8087], ["Ga", 0.7374, 0.802, 0.6231], ["O", 0.2336, 0.5312, 0.9204], ["Ga", 0.2751, 0.2148, 0.8002], ["O", 0.4098, 0.9381, 0.626], ["Ba", 0.0022, 0.2886, 0.8449], ["Ba", 0.4447, 0.726, 0.4866], ["Ba", 0.9728, 0.8656, 0.8729], ["O", 0.52, 0.5036, 0.5765], ["Ga", 0.3684, 0.2552, 0.8879], ["O", 0.9431, 0.1883, 0.9018], ["O", 0.0928, 0.4807, 0.5205], ["Ba", 0.4995, 0.9873, 0.9532], ["O", 0.6218, 0.712, 0.521], ["O", 0.7896, 0.0593, 0.8562], ["Ga", 0.195, 0.5535, 0.4922], ["O", 0.9254, 0.5655, 0.5558], ["O", 0.5165, 0.7443, 0.8657], ["Ga", 0.1246, 0.1646, 0.487], ["O", 0.7434, 0.4799, 0.6082], ["Ga", 0.3725, 0.96, 0.5212], ["O", 0.7553, 0.3795, 0.8422], ["O", 0.4271, 0.0838, 0.5438], ["O", 0.7239, 0.5074, 0.5247], ["O", 0.8909, 0.8889, 0.4475], ["Ga", 0.8835, 0.8376, 0.4955], ["Ba", 0.2856, 0.8408, 0.6685], ["Ga", 0.6188, 0.4427, 0.7258], ["O", 0.1583, 0.6488, 0.9867], ["Ga", 0.9546, 0.1925, 0.6925], ["O", 0.204, 0.4377, 0.7296], ["O", 0.8678, 0.948, 0.7076], ["Ga", 0.6347, 0.728, 0.8315], ["O", 0.4374, 0.1941, 0.6679], ["Ga", 0.7406, 0.3509, 0.5207], ["Ga", 0.6969, 0.6172, 0.4897], ["O", 0.3201, 0.3923, 0.9776], ["O", 0.6752, 0.5047, 0.8983], ["O", 0.223, 0.6756, 0.5211], ["O", 0.3282, 0.0025, 0.7181], ["O", 0.7484, 0.7066, 0.6605], ["O", 0.7371, 0.9846, 0.7777], ["O", 0.4256, 0.8412, 0.5464], ["Ga", 0.7834, 0.5707, 0.5694], ["Ga", 0.6649, 0.4988, 0.8466], ["O", 0.9925, 0.618, 0.9398], ["O", 0.9217, 0.4301, 0.8909], ["O", 0.891, 0.0269, 0.9414], ["O", 0.148, 0.5971, 0.4464], ["O", 0.3146, 0.4918, 0.5963], ["Ba", 0.9613, 0.2377, 0.5831], ["Ga", 0.4698, 0.5786, 0.7917], ["Ga", 0.3575, 0.2048, 0.5271], ["Ga", 0.3883, 0.1377, 0.7101], ["Ga", 0.1928, 0.0558, 0.7386], ["Ba", 0.7258, 0.708, 0.9274], ["O", 0.0145, 0.0172, 0.5789], ["O", 0.7025, 0.2731, 0.4809], ["O", 0.3788, 0.3061, 0.7751], ["O", 0.5196, 0.7151, 0.7007], ["Ga", 0.7193, 0.2807, 0.8077], ["O", 0.1081, 0.3952, 0.5907], ["Ga", 0.5187, 0.2617, 0.7737], ["O", 0.7321, 0.8222, 0.8569], ["Ga", 0.1762, 0.8061, 0.5018], ["Ga", 0.6268, 0.3982, 0.5917], ["O", 0.719, 0.2526, 0.9103]]}, "definitions": "The barrier for holes is the channel's valence edge less the insulator's, and that for electrons is the insulator's conduction edge less the channel's. By our own rule, the glass's valence edge passes over one filled level for every 20 anions, which in oxides usually puts it 0.2 to 0.7 eV under the highest, and with nitrogen can put it further. Its conduction edge passes over up to as many empty levels that are spread over fewer than ten atoms.", "run_times": ["r²SCAN and HSE06 on the channel's crystal in our DFT code (8 atoms): 52 s on 16 vCPUs (AMD EPYC).", "melt, quench and vibrations of the glass with PET-MAD, 6 runs (120 atoms): 3,152 to 3,788 s each on 4 vCPUs (AMD EPYC).", "r²SCAN relaxation of the glass in our DFT code, 6 runs (120 atoms): 149 to 359 s each on 16 vCPUs (AMD EPYC, Intel Xeon).", "levels of the glass in our DFT code, once with HSE06 and twice with dielectric-dependent PBE0, 6 runs (120 atoms): 638 to 906 s each on 16 vCPUs (AMD EPYC, Intel Xeon).", "melt and quench of the insulator on the channel with PET-MAD, 10 runs (268 atoms): 581 to 1,419 s each on 16 vCPUs (AMD EPYC, Intel Xeon).", "r²SCAN relaxation of the stack in our DFT code, 10 runs (268 atoms): 473 to 859 s each on 16 vCPUs (Intel Xeon)."]}